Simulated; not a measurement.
{"formula": "MgSeO4·H2O", "space_group": "C2/c", "property": "Seebeck coefficient against doping and temperature", "of": {"carriers": "holes"}, "method": {"name": "Boltzmann equation at a constant relaxation time, on r²SCAN's bands with spin–orbit coupling", "program": "The DFT code and BoltzTraP2 26.3.1", "known_error": "In our only tests with gaps over 1 eV in r²SCAN, on three oxides and TiCoSb, whose gaps reach 2.2 eV, it fell short of all 14 measured coefficients, typically by a third."}, "notes": ["BoltzTraP2 interpolated the bands from 117 k-points that symmetry leaves distinct, and misses further points near the edges by about 1 meV.", "Each mass is that of one parabolic band with as many holes and the same conductivity or Seebeck coefficient.", "The values without an axis are for grains of all orientations side by side. In so low a symmetry the axes are the conductivity's principal ones, which are found anew at each doping and temperature.", "While one sign of carrier conducts, the coefficient depends on how the relaxation time changes with energy, and not on its length. The second set of values has scattering in proportion to the density of states, which in doped crystals missed measurements by more, nearly always falling short, and sometimes had the wrong sign.", "Doping only moves the Fermi level in the static crystal's bands, which is crude at 10²¹ per cm³. Phonon drag and polarons are left out, and whether the crystal can be so doped or so heated isn't calculated.", "The remaining notes are on the crystal's structure and ground state.", "The gap in r²SCAN is typically 20 to 30% too narrow, by our tests."], "caution": "Some of these results are doubtful; see the notes after them.", "structure": {"cell": {"a": 6.954, "b": 8.146, "c": 7.629, "beta": 116.55}, "sites": [["Mg", "4c", 0.25, 0.25, 0], ["H", "8f", 0.0807, 0.0514, 0.7026], ["Se", "4e", 0, 0.4162, 0.25], ["O", "4e", 0, 0.8759, 0.25], ["O", "8f", 0.0176, 0.3029, 0.0815], ["O", "8f", 0.2165, 0.4669, 0.8496]], "relaxed_in": "r²SCAN", "starting_structure": "a calculated one from the Materials Project"}, "values": {"net_doping_per_cm3": [1e+18, 1e+19, 1e+20, 1e+21], "seebeck_coefficient_microvolt_per_K": {"300 K": [661, 463, 271, 119], "600 K": [776, 578, 381, 197], "900 K": [830, 632, 434, 241]}, "seebeck_coefficient_with_scattering_by_density_of_states_microvolt_per_K": {"300 K": [582, 384, 192, 35], "600 K": [692, 494, 297, 118], "900 K": [761, 562, 365, 178]}, "seebeck_coefficient_by_axis_microvolt_per_K": {"best conducting": {"300 K": [666, 468, 276, 125], "600 K": [776, 578, 381, 194], "900 K": [824, 625, 427, 232]}, "second": {"300 K": [658, 460, 268, 120], "600 K": [780, 582, 386, 204], "900 K": [840, 642, 444, 252]}, "third": {"300 K": [656, 459, 265, 103], "600 K": [767, 569, 372, 190], "900 K": [828, 630, 432, 242]}}, "conductivity_over_relaxation_time_1e18_per_ohm_m_s": {"300 K": [0.0067, 0.067, 0.64, 5.0], "600 K": [0.0042, 0.042, 0.42, 3.6], "900 K": [0.0031, 0.031, 0.31, 2.9]}, "conductivity_over_relaxation_time_by_axis_1e18_per_ohm_m_s": {"best conducting": {"300 K": [0.0092, 0.092, 0.9, 7.2], "600 K": [0.006, 0.06, 0.59, 5.3], "900 K": [0.0044, 0.044, 0.44, 4.0]}, "second": {"300 K": [0.0063, 0.062, 0.6, 4.5], "600 K": [0.004, 0.04, 0.39, 3.4], "900 K": [0.003, 0.03, 0.3, 2.8]}, "third": {"300 K": [0.0046, 0.045, 0.44, 3.1], "600 K": [0.0027, 0.027, 0.26, 2.2], "900 K": [0.0019, 0.019, 0.19, 1.8]}}, "fermi_level_below_the_valence_band_top_eV": {"300 K": [-0.13, -0.07, -0.01, 0.07], "600 K": [-0.34, -0.22, -0.1, 0.03], "900 K": [-0.58, -0.4, -0.22, -0.03]}, "conductivity_mass_in_electron_masses": {"300 K": [4.2, 4.2, 4.4, 5.7], "600 K": [6.7, 6.7, 6.8, 7.7], "900 K": [9.0, 9.0, 9.1, 9.8]}, "seebeck_mass_in_electron_masses": {"300 K": [3.7, 3.7, 3.8, 4.5], "600 K": [4.4, 4.5, 4.5, 4.7], "900 K": [4.5, 4.5, 4.5, 4.5]}, "highest_power_factor_over_relaxation_time_1e10_W_per_m_K2_s": {"300 K": 7.0, "600 K": 14, "900 K": 17}, "doping_at_that_power_factor_per_cm3": {"300 K": 8e+20, "600 K": 1e+21, "900 K": 1e+21}, "seebeck_coefficient_at_that_power_factor_microvolt_per_K": {"300 K": 130, "600 K": 197, "900 K": 241}, "gap_of_these_bands_eV": 4.56}, "ground_state": {"method": "r²SCAN", "program": "dft", "energy_above_hull_meV_per_atom": 0, "magnetic_order": "none"}, "notes_on_the_results": {"notes": ["The bands have a gap of 4.56 eV, against a gap of 4.56 eV without spin–orbit coupling.", "Within 0.3 eV of their top, the valence bands have maxima at Γ (one valley), at the zone-boundary point k = (0, 0, 0.5) (one valley, 0.16 eV lower) and at Γ (one valley, 0.30 eV lower). Here k is in the reciprocal axes of the conventional cell. Valleys with a barrier of under 15 meV between them count as one.", "The highest power factor is sought among the dopings of 10¹⁷ to 10²¹ per cm³ that give the coefficient the carriers' own sign, and leave the Fermi level within 0.5 eV of the gap. At 600 and 900 K it is still rising at one of those limits."]}, "run_times": {"this_property": ["r²SCAN+SOC single point with band energies, 3 runs (18 atoms, 48 k-points): from 9 s (bands at 5 k-points) to 19 s (bands at 62 k-points) on 16 vCPUs (AMD EPYC), summing to 46 s.", "BoltzTraP2, band interpolation and Boltzmann transport (18 atoms, 11 bands, 117 irreducible k-points): 9 s on 4 vCPUs (AMD EPYC).", "BoltzTraP2, band interpolation and search for valleys (18 atoms, 11 bands, 117 irreducible k-points): 4 s on 4 vCPUs (AMD EPYC).", "Together these used 13 vCPU-minutes."]}}